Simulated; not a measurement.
{"formula": "KOsCl6", "space_group": "R-3", "property": "altermagnetism and spin splitting", "method": {"name": "r²SCAN+rVV10", "program": "dft", "known_error": "Its classing of a given order agreed with a second analysis for all 137 antiferromagnets in our tests, so it is as sure as the calculated order and structure."}, "notes": ["In the calculated order, spins are opposed in all of the Os–Os pairs at 5.96 Å and in none at 7.61 Å. The real crystal's pattern can be another.", "The values leave out spin–orbit coupling.", "The remaining notes are on the crystal's structure and ground state.", "Without a U, the gap in r²SCAN+rVV10 of a compound with moments on an open d shell can be several times too narrow.", "With spin–orbit coupling a gap in r²SCAN+rVV10 is usually too narrow, so it needn't be nearer the real one than the gap without.", "The magnetic orders were compared without spin–orbit coupling, which is strong on Os, and can change which is lowest.", "r²SCAN+rVV10 can choose the wrong magnetic order, or give one to a crystal that really has none."], "caution": "The crystal's structure or ground state is in some doubt; see the notes after the results.", "structure": {"cell": {"a": 9.184, "c": 8.189}, "sites": [["K", "3a", 0, 0, 0], ["Os", "3b", 0, 0, 0.5], ["Cl", "18f", 0.0539, 0.2253, 0.6643]], "relaxed_in": "r²SCAN+rVV10", "starting_structure": "a calculated one, made by putting other elements into a structure from the Materials Project or the Crystallography Open Database and relaxing it with the learned potential PET-OMat"}, "values": {"is_altermagnet": false, "largest_spin_moment_within_a_sphere_μB": 1.59}, "ground_state": {"method": "r²SCAN+rVV10", "program": "dft", "energy_above_hull_meV_per_atom": 10, "magnetic_order": "antiferromagnetic"}, "notes_on_the_results": {"notes": ["It isn't an altermagnet, since a translation takes one spin's atoms to the other's, which makes the two spins' bands the same at every k-point. None of the orders that were searched is one.", "The remaining notes are on the crystal's structure and ground state.", "The crystal's strongest bonds, judged by their lengths, formed chains before its relaxation, and now form a three-dimensional network.", "The crystal lies 10 meV per atom above another structure of this formula, one from our own calculations in space group C2/c."]}}